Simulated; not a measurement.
{"formula": "LiSr2Si3", "space_group": "Fddd", "property": "Seebeck coefficient against doping and temperature", "of": {"carriers": "holes"}, "method": {"name": "Boltzmann equation at a constant relaxation time, on HSE06's bands with spin–orbit coupling, as our own script fitted them to its levels and r²SCAN's", "program": "The DFT code and BoltzTraP2 26.3.1", "known_error": "In our tests on five undoped semimetals at 300 K, it had the wrong sign in two, and missed the measured coefficients by 8 to 79 μV/K, while it gave another, Fe₂VAl, a false gap of about 1 eV. In later tests with the DFT code on ScAs and WSi₂, whose bands overlap by over 1 eV, it had the right signs, and missed their small coefficients by up to 7 μV/K. In our tests on 16 doped crystals with gaps under 1 eV in r²SCAN, it missed 66 measured coefficients by 20 μV/K in the median, and nine in ten by under 70."}, "notes": ["BoltzTraP2 interpolated the bands from 215 k-points that symmetry leaves distinct, and misses further points near the edges by about 4 meV.", "Each mass is that of one parabolic band with as many holes and the same conductivity or Seebeck coefficient. Those are of the holes alone, and count the undoped crystal's own among them.", "The values without an axis are for grains of all orientations side by side.", "While one sign of carrier conducts, the coefficient depends on how the relaxation time changes with energy, and not on its length. The second set of values has scattering in proportion to the density of states, which in doped crystals missed measurements by more, nearly always falling short, and sometimes had the wrong sign. Among undoped semimetals it had the measured sign in CoSi, NbP, NbAs, TaAs and ScAs, but on r²SCAN's bands not in Fe₂VAl.", "Doping only moves the Fermi level in the static crystal's bands, which is crude at 10²¹ per cm³. Phonon drag and polarons are left out, and whether the crystal can be so doped or so heated isn't calculated."], "caution": "Some of these results are doubtful; see the notes after them.", "structure": {"origin_choice": 2, "cell": {"a": 8.523, "b": 14.813, "c": 18.245}, "sites": [["Li", "16f", 0.125, 0.2922, 0.125], ["Sr", "16g", 0.125, 0.125, 0.0009], ["Sr", "16g", 0.125, 0.125, 0.5006], ["Si", "16f", 0.125, 0.4642, 0.125], ["Si", "32h", 0.1154, 0.2949, 0.878]], "relaxed_in": "r²SCAN", "starting_structure": "a calculated one from the Materials Project"}, "values": {"net_doping_per_cm3": [1e+18, 1e+19, 1e+20, 1e+21], "seebeck_coefficient_microvolt_per_K": {"300 K": [53, 73, 127, 40], "600 K": [5, 13, 77, 62], "900 K": [-30, -27, 9, 68]}, "seebeck_coefficient_with_scattering_by_density_of_states_microvolt_per_K": {"300 K": [-12, -2, 62, 24], "600 K": [-7, -4, 26, 54], "900 K": [-4, -2, 14, 62]}, "seebeck_coefficient_by_axis_microvolt_per_K": {"a": {"300 K": [-83, -68, 64, 60], "600 K": [-123, -117, -49, 82], "900 K": [-134, -132, -104, 69]}, "b": {"300 K": [116, 130, 137, 31], "600 K": [37, 44, 97, 55], "900 K": [-22, -18, 18, 63]}, "c": {"300 K": [104, 118, 140, 42], "600 K": [120, 124, 149, 63], "900 K": [118, 119, 130, 74]}}, "conductivity_over_relaxation_time_1e18_per_ohm_m_s": {"300 K": [2.2, 2.3, 4.5, 26], "600 K": [5.8, 5.8, 6.6, 23], "900 K": [11, 10, 11, 22]}, "conductivity_over_relaxation_time_by_axis_1e18_per_ohm_m_s": {"a": {"300 K": [2.0, 1.9, 2.1, 13], "600 K": [5.4, 5.3, 4.6, 13], "900 K": [10, 10, 9.2, 13]}, "b": {"300 K": [3.1, 3.3, 7.6, 37], "600 K": [8.0, 8.1, 9.9, 34], "900 K": [15, 15, 15, 31]}, "c": {"300 K": [1.6, 1.7, 3.8, 27], "600 K": [3.8, 3.9, 5.2, 24], "900 K": [6.4, 6.4, 7.4, 21]}}, "undoped_seebeck_coefficient_microvolt_per_K": {"300 K": 50, "600 K": 4, "900 K": -31}, "undoped_seebeck_coefficient_with_scattering_by_density_of_states_microvolt_per_K": {"300 K": -13, "600 K": -7, "900 K": -4}, "undoped_seebeck_coefficient_by_axis_microvolt_per_K": {"a": {"300 K": -84, "600 K": -123, "900 K": -134}, "b": {"300 K": 114, "600 K": 36, "900 K": -22}, "c": {"300 K": 102, "600 K": 119, "900 K": 118}}, "undoped_conductivity_over_relaxation_time_1e18_per_ohm_m_s": {"300 K": 2.2, "600 K": 5.8, "900 K": 11}, "undoped_conductivity_over_relaxation_time_by_axis_1e18_per_ohm_m_s": {"a": {"300 K": 2.0, "600 K": 5.4, "900 K": 10}, "b": {"300 K": 3.0, "600 K": 8.0, "900 K": 15}, "c": {"300 K": 1.6, "600 K": 3.8, "900 K": 6.3}}, "undoped_carriers_of_each_sign_per_cm3": {"300 K": 2.9e+19, "600 K": 8.8e+19, "900 K": 1.8e+20}, "fermi_level_below_the_valence_band_top_eV": {"300 K": [0.0, 0.0, 0.04, 0.21], "600 K": [-0.01, -0.01, 0.02, 0.2], "900 K": [-0.01, -0.01, 0.01, 0.19]}, "conductivity_mass_in_electron_masses": {"300 K": [0.65, 0.65, 0.71, 1.1], "600 K": [0.84, 0.84, 0.87, 1.2], "900 K": [1.0, 1.0, 1.1, 1.4]}, "seebeck_mass_in_electron_masses": {"300 K": [1.4, 1.4, 1.4, 1.3], "600 K": [1.4, 1.4, 1.3, 1.1], "900 K": [1.2, 1.2, 1.2, 0.94]}, "highest_power_factor_over_relaxation_time_1e10_W_per_m_K2_s": {"300 K": 8.1, "600 K": 14, "900 K": 11}, "doping_at_that_power_factor_per_cm3": {"300 K": 2e+20, "600 K": 5e+20, "900 K": 7e+20}, "seebeck_coefficient_at_that_power_factor_microvolt_per_K": {"300 K": 108, "600 K": 102, "900 K": 79}, "overlap_of_these_bands_eV": 0.01}, "ground_state": {"method": "r²SCAN", "program": "dft", "energy_above_hull_meV_per_atom": 0, "magnetic_order": "none"}, "notes_on_the_results": {"notes": ["The bands are r²SCAN's, corrected by a fit to HSE06's own levels at 47 k-points. Near the edges the fit misses a point that is left out of it by about 15 meV, on average.", "The bands have an overlap of 0.01 eV, against next to no gap or overlap in r²SCAN with spin–orbit coupling. A narrow gap or an overlap can change much with the method, and these results with it. HSE06 was made self-consistent on a thin k-mesh, which can widen a narrow gap by about 0.05 eV.", "Within 0.3 eV of their top, the valence bands have maxima at a point near k = (0.37, 0, 0) (2 valleys) and at a point near k = (0, 0, 0.4) (2 valleys, 0.01 eV lower). Here k is in the reciprocal axes of the conventional cell. Near the conduction band's bottom the fit misses one of HSE06's own levels by 27 meV. Valleys with a barrier of under 15 meV between them count as one.", "If the real crystal has a gap, even HSE06 may leave it too narrow or closed, since the structure was relaxed without one, which can move the bonds that set it.", "The undoped crystal's own electrons and holes change the coefficient by 10 μV/K or more up to 10²⁰ per cm³ at 300 K, up to 10²⁰ at 600 K and up to 10²¹ at 900 K, and the second set's often at heavier doping and lower temperature too. Those values, of which some even have their sign reversed, hang on the overlap, and on giving electrons and holes the same relaxation time.", "The undoped values hang on the overlap, and the coefficient above all on the assumption that electrons and holes have the same relaxation time. At 300 and 600 K the two sets disagree even in its sign, so the bands alone don't settle it.", "The highest power factor is sought among the dopings of 10¹⁷ to 10²¹ per cm³ that give the coefficient the carriers' own sign, and leave the Fermi level within 0.5 eV of the overlap. At 900 K its coefficient is under 100 μV/K in size, so the carriers' own conduction of heat would leave a poor thermoelectric.", "The remaining notes are on the crystal's structure and ground state.", "The ground state's bands, in r²SCAN, touch or overlap only slightly, and that functional can close a real gap."]}, "run_times": {"this_property": ["r²SCAN+SOC single point with band energies, 7 runs (24 atoms, 5×5×5 k-mesh): from 49 s (bands at 24 k-points) to 3.1 min (bands at 56 k-points) on 16 vCPUs, summing to 11 min.", "Gaussian-process model of a hybrid's correction to the bands, 4 runs: 1 to 3 s each on 4 vCPUs (AMD EPYC), summing to 8 s.", "HSE06+SOC single point with band energies, 3 runs (24 atoms, 2×2×2 k-mesh, light settings): from 2.1 min (bands at 12 k-points) to 4.1 min (bands at 18 k-points) on 32 vCPUs (Intel Xeon), summing to 9.1 min.", "BoltzTraP2, band interpolation and Boltzmann transport (24 atoms, 13 bands, 215 irreducible k-points): 5 s on 4 vCPUs (AMD EPYC).", "BoltzTraP2, band interpolation and search for valleys (24 atoms, 13 bands, 215 irreducible k-points): 4 s on 4 vCPUs (AMD EPYC).", "Together these used 7.8 vCPU-hours."]}}